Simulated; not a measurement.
{"formula": "Mo2O3(PO4)2", "space_group": "P2_1/m", "property": "relaxed structure and formation energy", "method": {"name": "r²SCAN", "program": "dft", "known_error": "On oxides and halides in our tests, it missed measured formation enthalpies by 0.07 eV per atom and volumes by 1% on average. Its competing phases and elements may have used any of our builds. Put on one zero, their energies agreed within 0.13 meV per atom in nine of ten, but about one magnetic run in fifty ended in another state."}, "notes": ["The hull is built from a list of measured and predicted phases of these elements, in the same method. Most of those were relaxed by a learned potential and then loosely by DFT, which in a few left the potential's cell as it was.", "In our tests the cohesive energies of 22 transition metals missed by 0.4 eV per atom on average, and a compound carries its elements' errors in proportion.", "A label such as Mo1 counts that element's sites, in the structure's order.", "The formation energy is relative to bcc Mo, black P (measured enthalpies usually start from red P or else from white P, which lies higher) and O₂ molecules.", "The relaxed crystal is itself among the listed phases, one from the Materials Project.", "The gap in r²SCAN is typically 20 to 30% too narrow, by our tests."], "structure": {"cell": {"a": 7.539, "b": 6.349, "c": 9.037, "beta": 105.06}, "sites": [["Mo", "2e", 0.1036, 0.25, 0.214], ["Mo", "2e", 0.3256, 0.25, 0.6495], ["P", "2e", 0.5658, 0.25, 0.3822], ["P", "2e", 0.9913, 0.25, 0.8317], ["O", "2e", 0.1003, 0.25, 0.7046], ["O", "2e", 0.1277, 0.25, 0.9862], ["O", "2e", 0.145, 0.25, 0.4134], ["O", "2e", 0.3998, 0.25, 0.2492], ["O", "2e", 0.4697, 0.25, 0.8224], ["O", "2e", 0.5187, 0.25, 0.5393], ["O", "2e", 0.8733, 0.25, 0.1551], ["O", "4f", 0.1347, 0.5578, 0.1989], ["O", "4f", 0.3107, 0.5545, 0.6172]], "relaxed_in": "r²SCAN", "before_relaxation": {"source": "a calculated one from the Materials Project", "space_group": "P-1", "cell": {"a": 6.438, "b": 7.607, "c": 9.154, "alpha": 74.81, "beta": 89.83, "gamma": 89.9}, "sites": [["Mo", "2i", 0.2467, 0.3914, 0.2049], ["Mo", "2i", 0.2478, 0.1842, 0.6393], ["P", "2i", 0.2511, 0.5092, 0.8293], ["P", "2i", 0.2512, 0.93, 0.3837], ["O", "2i", 0.0585, 0.8032, 0.392], ["O", "2i", 0.0625, 0.6387, 0.8049], ["O", "2i", 0.2404, 0.0425, 0.8156], ["O", "2i", 0.2419, 0.6237, 0.142], ["O", "2i", 0.2468, 0.0936, 0.2489], ["O", "2i", 0.2485, 0.3633, 0.9799], ["O", "2i", 0.2487, 0.3562, 0.4067], ["O", "2i", 0.2495, 0.4122, 0.696], ["O", "2i", 0.2547, 0.9824, 0.5378], ["O", "2i", 0.4435, 0.6335, 0.8069], ["O", "2i", 0.4442, 0.8054, 0.3843]]}}, "values": {"formation_energy_eV_per_atom": -2.182, "energy_above_hull_meV_per_atom": 7, "cohesive_energy_eV_per_atom": 5.47, "band_gap_eV": 2.08, "gap_is_direct": false, "least_direct_gap_eV": 2.1, "density_g_per_cm3": 3.42, "volume_Å3_per_atom": 13.92, "magnetic_order": "none", "dimensions_of_bonding": 3, "is_polar": false, "nearest_neighbours_Å": {"P–O": 1.49, "Mo–O": 1.65}, "neighbours": {"Mo1": "6 O (2 at 1.68 to 1.75 and 4 at 1.98 to 2.17 Å, the nearest two 103° apart) [MoO₆ octahedron, uneven bonds, angles 78 to 103°]", "Mo2": "6 O (1 at 1.65, 4 at 1.89 to 1.97 and 1 at 2.21 Å) [MoO₆ octahedron, uneven bonds, angles 82 to 100°]", "P1 and P2": "4 O at 1.49 to 1.58 Å", "O1, O2, O6, O8 and O9": "1 P at 1.50 to 1.58 Å and 1 Mo at 1.89 to 2.11 Å (P–O–Mo 134 to 150°)", "O3": "2 Mo at 1.75 and 2.21 Å (153° apart)", "O4": "1 P at 1.49 Å and 1 Mo at 2.17 Å (P–O–Mo 137°)", "O5 and O7": "1 Mo at 1.65 to 1.68 Å"}, "shortest_distances_of_other_pairs_Å": {"Mo–Mo": 3.86}, "lowest_mixture_of_other_formulas": [{"formula": "Mo4O4(PO4)5", "space_group": "C2/c", "share_of_atoms": 0.88, "formation_energy_eV_per_atom": -2.197, "structure_is_from": "the Materials Project"}, {"formula": "MoO3", "space_group": "P2_1/c", "share_of_atoms": 0.107, "formation_energy_eV_per_atom": -2.069, "structure_is_from": "the Materials Project"}, {"formula": "O2", "space_group": "C2/m", "share_of_atoms": 0.013, "formation_energy_eV_per_atom": -0.028, "structure_is_from": "the Materials Project"}], "energy_above_that_mixture_meV_per_atom": -27}, "measured": ["Measured on Mo2P2O11 (Pnma): volume 13.79 Å³/atom (diffraction)."], "notes_on_the_results": {"notes": ["DFT reaches this structure both by itself and after a learned potential has taken the relaxation's first steps. No distortion of lower symmetry was looked for, except any that an order of spins or orbitals brings, so the crystal may be unstable against one.", "The crystal's relaxation began in space group P-1 with 30 atoms in the primitive cell, and ended within 0.03 Å of the higher symmetry of space group P2_1/m.", "Through its 6 O, each Mo shares corners with 1 Mo (Mo–O–Mo 153°) and 4 P. Through its 4 O, each P shares corners with 4 Mo.", "The crystal lies 7 meV per atom above another structure of this formula, one built by analogy with a form of W₂P₂O₁₁, in space group Pnma. That structure has a formation energy of −2.188 eV per atom and 13.3 Å³ per atom, and is listed with 60 atoms in its primitive cell. On its own mesh of k-points, that structure's gap is 2.1 eV in r²SCAN.", "The MoO₃ in the mixture lies 28 meV per atom below a measured form, which is in space group Pnma (COD 9014987).", "Another structure of this formula, one from the Materials Project in space group Pnma, lies 10 meV per atom above the crystal.", "No moments survive from a start with parallel spins.", "The band gap is indirect, from a point near k = (0.33, 0, 0.25) to a point near k = (0, 0.22, 0.5). The least direct gap lies at the zone-boundary point k = (0, 0, 0.5). Here k is in the reciprocal axes of the conventional cell."]}, "run_times": {"relaxation_and_ground_state": ["The learned potential PET-MAD, first guess at the structure, which DFT may not use (30 atoms): 25 s on 4 vCPUs (AMD EPYC).", "r²SCAN single point, 2 runs (30 atoms, 24 k-points, spin-polarised): 13 to 14 s each on 16 vCPUs (Intel Xeon).", "r²SCAN relaxation, 3 runs (30 atoms): from 9 s (18 k-points, 8 steps) to 28 s (96 k-points, 2 steps) on 16 vCPUs, summing to 53 s.", "r²SCAN single point with band energies, 2 runs (30 atoms, 24 k-points): 34 s (bands at 52 k-points) and 38 s (bands at 106 k-points) on 16 vCPUs (Intel Xeon).", "Together these used 42 vCPU-minutes."]}}